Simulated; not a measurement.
{"formula": "CrMnRu", "space_group": "Imma", "property": "magnetic moments under pressure", "method": {"name": "r²SCAN, from cells of slightly less and more volume with the shape and atoms relaxed, at 0 K", "program": "dft", "known_error": "In our tests of r²SCAN on three strongly magnetic metals, the net moment's fall with pressure was within 12% of the measured one in two of them, but three times too small in YFe₂, and in 29 crystals whose d ln m/d ln V was 1 or more, another meta-GGA found no magnetic order in half, and typically differed by a factor of two in the rest."}, "notes": ["r²SCAN can give V, Cr or Mn moments that are too large, or that the real metal lacks, and may then make it far too soft. In one test, on ten metals in which a third or more of the atoms were of those elements and had at least 1 μB, three bulk moduli were 24 to 43% below the measured ones, and the rest within 18%.", "The remaining notes are on the crystal's structure and ground state.", "r²SCAN can give a metal moments that are too large, or that the real one lacks, and can choose the wrong order."], "structure": {"cell": {"a": 4.723, "b": 4.735, "c": 6.551}, "sites": [["Cr", "4c", 0.25, 0.25, 0.25], ["Mn", "4a", 0, 0, 0], ["Ru", "4e", 0, 0.25, 0.628]], "relaxed_in": "r²SCAN", "starting_structure": "a calculated one from the Alexandria database"}, "values": {"log_moment_slope_with_log_volume": 5.24, "hydrostatic_bulk_modulus_GPa": 161}, "ground_state": {"method": "r²SCAN", "program": "dft", "energy_above_hull_meV_per_atom": 307, "magnetic_order": "ferrimagnetic"}, "notes_on_the_results": {"notes": ["With 2% less and more volume (steps of 0.02 in ln V), and the shape and atoms relaxed, in the same magnetic order, the pressure changes by +3.48 and −2.97 GPa, which is a bulk modulus of 161 GPa. Each 1% of volume changes a by 0.58%, b by 0.25% and c by 0.18%.", "The integral of the spin density's size, which is 1.20 μB per atom, changes by −10.98% when squeezed and by +9.97% when stretched, so d ln m/d ln V is 5.24. The net moment changes by −0.037 and +0.029 μB per formula unit."]}, "run_times": {"this_property": ["r²SCAN relaxation in a fixed cell, 8 runs (6 atoms, 11×11×11 k-mesh, spin-polarised): from 11 s (1 step) to 36 s (3 steps) on 16 vCPUs (AMD EPYC), summing to 2.7 min."]}}